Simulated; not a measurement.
{"formula": "C4H2ClF6N3O", "space_group": "P-1", "property": "band gap", "method": {"name": "HSE06, without phonons or spin–orbit coupling, but for the values that name the coupling", "program": "dft", "known_error": "In our tests on crystals of molecules or rare-gas atoms, HSE06's gap was 2 to 4.6 eV narrower than our G₀W₀'s and 3.8 narrower than one measured band gap, though 0.3 above one edge of absorption."}, "notes": ["Coordinates of k are in the reciprocal axes of the conventional cell."], "caution": "The crystal's structure or ground state is in some doubt; see the notes after the results.", "structure": {"cell": {"a": 4.798, "b": 6.788, "c": 12.941, "alpha": 76.82, "beta": 78.3, "gamma": 83.53}, "sites": [["C", "2i", 0.1541, 0.1558, 0.0777], ["C", "2i", 0.2939, 0.202, 0.163], ["C", "2i", 0.3253, 0.0582, 0.6378], ["C", "2i", 0.3536, 0.2761, 0.6415], ["H", "2i", 0.0377, 0.8241, 0.5264], ["H", "2i", 0.4316, 0.7595, 0.7001], ["O", "2i", 0.1572, 0.8216, 0.5806], ["N", "2i", 0.1726, 0.0274, 0.573], ["N", "2i", 0.4042, 0.0553, 0.2254], ["N", "2i", 0.4552, 0.9049, 0.7036], ["Cl", "2i", 0.3099, 0.4547, 0.1606], ["F", "2i", 0.0906, 0.7291, 0.9304], ["F", "2i", 0.0957, 0.9617, 0.1005], ["F", "2i", 0.2275, 0.4015, 0.5664], ["F", "2i", 0.2301, 0.316, 0.7378], ["F", "2i", 0.3239, 0.195, 0.9804], ["F", "2i", 0.3729, 0.6803, 0.376]], "relaxed_in": "r²SCAN+rVV10", "starting_structure": "a measured one from the Crystallography Open Database"}, "values": {"band_gap_eV": 4.46, "gap_type": "direct", "valence_top_at": "zone-boundary point k = (0.5, 0, 0)", "conduction_bottom_at": "zone-boundary point k = (0.5, 0, 0)", "least_direct_gap_eV": 4.46, "band_gap_with_spin_orbit_eV": 4.46}, "ground_state": {"method": "r²SCAN+rVV10", "program": "dft", "energy_above_hull_meV_per_atom": 298, "band_gap_eV": 3.47, "magnetic_order": "none"}, "notes_on_the_results": {"notes": ["Spin–orbit coupling doesn't change the gap in r²SCAN on this structure, and so is taken not to change HSE06's.", "The remaining notes are on the crystal's structure and ground state.", "The crystal's relaxation moved far from the starting structure.", "Its volume ends 11% smaller and its cell's a ends 7% shorter than in the measured structure from which it began. The calculation leaves out thermal and zero-point expansion."]}, "run_times": {"this_property": ["HSE06 single point with band energies (34 atoms, 16 k-points, bands at 7 k-points): 24 s on 16 vCPUs (AMD EPYC).", "r²SCAN single point, 2 runs (34 atoms): 7 s (30 k-points) and 17 s (120 k-points) on 16 vCPUs (AMD EPYC).", "r²SCAN single point with band energies, 3 runs (34 atoms, 30 k-points): from 8 s (bands at 30 k-points) to 16 s (bands at 62 k-points) on 16 vCPUs (AMD EPYC), summing to 36 s.", "r²SCAN+SOC single point with band energies (34 atoms, 30 k-points, with a search for the band edges over many further k-points): 24 s on 16 vCPUs (AMD EPYC).", "Together these used 29 vCPU-minutes.", "Of these, the runs added for a study of the band edges with spin–orbit coupling (methods run: r²SCAN, r²SCAN+SOC) used 22 vCPU-minutes.", "A calculation may also rest on runs that weren't added for it."]}}